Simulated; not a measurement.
{"fragment": "Al(hfac)I", "formula": "AlC5HO2F6I", "abbreviations": {"hfac": "hexafluoroacetylacetonate, C5HO2F6"}, "face": "θ-CuAl₂(101)", "about": "Part of a network of reactions for the thermal atomic layer deposition of CuAl2 on itself. The slab was cut from the crystal at rev-vdW-DF2's lattice (a = 6.044, c = 4.870 Å), and is 6.3 Å thick, with its lowest 42% of atoms held and Al and Cu outermost. In rev-vdW-DF2 its surface energy is 20% above that of the lowest face that was tried, (001), at chemical potentials midway between those of the film's equilibria with its two neighbouring solids. In rev-vdW-DF2's tests of this slab with Cl, CO and an adatom, a finer k-mesh than the energies' moved an energy of adsorption by up to 0.03 eV (2.5%), a wider cell (where the site was the same) by 0.01 eV (1.1%), and more held layers by 0.11 eV (10.4%), where the percentages are of those energies' mean size. By rev-vdW-DF2's static energies this ending would take up more Al even at the film's Al-poor limit, so a lone fragment here binds to a face that would probably be partly covered. The film is taken to be this form of the crystal, though it may grow in another, or be amorphous.", "method": "Plane-wave PAW DFT. rev-vdW-DF2 made the structures and vibrations, from starts that learned potentials proposed, and r²SCAN+rVV10, optB88-vdW and RPBE are single points on those structures. optB88-vdW is close kin to rev-vdW-DF2, so their agreement shows little, and RPBE has no dispersion, so it binds large fragments too weakly. A star marks what is adsorbed. Each fragment is alone in its cell on a clean face, where a film that grows is crowded and rough. Energies are electronic, with no zero-point energy unless they say so. The slab is Al64Cu32, with its lowest 40 atoms held, in a cell of 1.88 nm² by 25 Å, with a dipole correction. Its k-mesh is 2×2 shifted for structures and 2×2 shifted for energies, which are extrapolated from a Gaussian smearing of 0.2 eV. Each energy had a search for lower electronic states. rev-vdW-DF2's also tested for a magnet, and the other methods have spin only where it found one. Free molecules and solids were relaxed in rev-vdW-DF2 too, in cells and meshes of their own, and each method has one cutoff for them and the slab. Atoms count as bonded within 1.22 times the sum of their covalent radii plus 0.1 Å, and hollows of different stacking aren't told apart. Wavenumbers are with the slab held still, so by the reduced mass the stretch of a bond to one of its atoms is too low, by up to about half where that atom is much the lighter.", "search": "The learned potential PET-MAD relaxed 112 starts, which were made by docking it at random sites. It then tried 96 changes to the lowest. Another learned potential relaxed 144 more starts. DFT relaxed 4 of the proposed structures.", "known_errors": ["Against 9 binding energies of H, O and small molecules on Ru, Rh and Ir, derived from measurements, the mean absolute error was 0.33 eV (29% of the mean size) in rev-vdW-DF2, 0.49 (43%) in r²SCAN+rVV10, 0.33 (29%) in optB88-vdW and 0.29 (25%) in RPBE. In rev-vdW-DF2, all of them were too strong. RPBE's error is mostly that of NH₃ and two alkanes, which it binds too weakly or not at all. In rev-vdW-DF2, 7 differences between them of over 0.2 eV (0.61 on average) were 25% off, and 100% had the right sign. So rev-vdW-DF2 missed our pass mark (0.2 eV and 25%, with differences under 50% off and 85% right in sign). Trends between faces are barely tested. No measured case had a halogen, a precursor or a large ligand, or was on Mo or a compound.", "In all 26 whole reactions that were checked against tabulated enthalpies (of metal halides, carbonyls and RuO₄), all four methods put the way from the gaseous precursor to the film too far uphill, by a mean 1.6 to 1.9 eV a molecule (47% to 57% of the mean size). Their spread doesn't show this error, and how it's shared among the steps is unknown.", "A random 75 early fragments were searched again, about three times as hard and from another seed. In rev-vdW-DF2 that found a state over 0.1 eV lower (3% of a mean formation energy) in 6 of them, by at most 0.8 eV. The larger ones among them had had about 50 to 65 starts on PET-MAD, where later ones have 112."], "first_starts_that_became_something_else_on_PET-MAD": {"Al(CF2C(O)CHC(CF3)O)I* + F*": 11, "Al(hfac)* + I*": 7, "Al(CF2C(O)CHC(CF3)O)FI*": 5, "Al(CF3C(O)CHC(CF)O)I* + 2 F*": 5, "others": 7}, "formation_energy_eV": {"reaction": "Al(solid) + HI(g) + 2 H2O(g) + 5 CH4(g) + 6 HF(g) → Al(hfac)I* + 15 H2(g)", "rev-vdW-DF2": 5.24, "r²SCAN+rVV10": 5.69, "optB88-vdW": 4.56, "RPBE": 8.7, "range": "4.14 eV, 68% of their mean size (1.13 eV without RPBE)", "signs": "agree"}, "in_rev-vdW-DF2": {"bonded": "Al to 2 Al and 1 Cu; O to 1 Al (×2); C to 1 Al", "bonds_to_the_slab_Å": {"Al1–Cu(s)": [2.37], "Al1–Al(s)": [2.92, 2.95], "O3–Al(s)": [1.98], "C4–Al(s)": [2.14], "O8–Al(s)": [1.98]}, "own_bonds_Å": {"Al1–I2": 2.5, "Al1–O3": 1.85, "O3–C4": 1.45, "C4–C5": 1.48, "C5–C7": 1.34, "Al1–O8": 1.87, "C7–O8": 1.39, "C7–C9": 1.51, "C9–F10": 1.36, "C9–F11": 1.35, "C9–F12": 1.36, "C4–C13": 1.53, "C13–F14": 1.36, "C13–F15": 1.35, "C13–F16": 1.36}, "bader_charge_e": -1.19, "bader_charges_e": {"Al1": 2.16, "I2": -0.71, "O3": -1.42, "C4": -0.01, "C5": -0.02, "C7": 0.47, "O8": -1.44, "C9": 1.75, "F10": -0.64, "F11": -0.63, "F12": -0.61, "C13": 1.72, "F14": -0.63, "F15": -0.62, "F16": -0.65}, "work_function_eV": {"clean": 4.58, "with_it": 4.98}, "d_band_centre_of_the_bonded_atoms_when_clean_eV": -3.3, "largest_move_of_a_slab_atom_Å": 0.45, "poses_and_their_eV_above_it_on_the_structures_mesh": [["Al to 2 Al and 1 Cu; O to 1 Al (×2); C to 1 Al", 0.0], ["Al to 3 Al and 1 Cu; O to 1 Al (×2); C to 1 Cu", 0.12], ["Al to 2 Al and 1 Cu; O to 1 Al (×2); C to 1 Al", 0.14]], "structure_Å": "Al1 0.00 0.00 1.85; I2 0.86 -0.99 3.97; O3 -1.76 -0.45 1.46; C4 -2.91 0.35 1.83; C5 -2.59 1.62 2.52; H6 -3.43 2.08 3.05; C7 -1.43 2.28 2.59; O8 -0.25 1.84 1.99; C9 -1.24 3.52 3.43; F10 -0.68 4.54 2.72; F11 -2.41 3.97 3.92; F12 -0.41 3.27 4.47; C13 -3.79 -0.47 2.77; F14 -4.96 0.19 3.01; F15 -3.21 -0.70 3.97; F16 -4.11 -1.68 2.26; Al(s) -1.54 -1.30 -0.31; Cu(s) 0.83 -0.05 -0.37; Al(s) 0.43 2.39 0.21; Al(s) -3.88 0.90 0.00"}, "run_times": ["a search for a fragment's poses with the learned potential PET-MAD (112 atoms): 1,507 s on 16 vCPUs (Intel Xeon).", "relaxations with a learned potential, and not DFT (112 atoms): 25 s on one shared H100.", "rev-vdW-DF2 relaxation of a slab, 5 runs (96 to 112 atoms): 142 to 264 s each on 16 vCPUs (AMD EPYC, Intel Xeon).", "rev-vdW-DF2 single point on a slab, with a search for lower electronic states, 3 runs (96 to 112 atoms): 40 to 200 s each on 16 vCPUs (AMD EPYC, Intel Xeon).", "r²SCAN+rVV10 single point on a slab, with a search for lower electronic states, 2 runs (96 to 112 atoms): 135 to 136 s each on 16 vCPUs (AMD EPYC, Intel Xeon).", "optB88-vdW single point on a slab, with a search for lower electronic states, 2 runs (96 to 112 atoms): 31 to 54 s each on 16 vCPUs (AMD EPYC, Intel Xeon).", "RPBE single point on a slab, with a search for lower electronic states, 2 runs (96 to 112 atoms): 27 to 85 s each on 16 vCPUs (AMD EPYC, Intel Xeon).", "rev-vdW-DF2 force constants of an adsorbate by finite differences in the DFT code, 3 runs (112 atoms): 867 to 979 s each on 16 vCPUs (AMD EPYC, Intel Xeon)."]}